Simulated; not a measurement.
{"formula": "C7H7NS5", "space_group": "P2_1/c", "property": "Bader charges", "method": {"name": "r²SCAN+rVV10, with Bader's analysis of the density", "program": "our DFT code", "known_error": "In our tests on over 100 crystals, our DFT code's and VASP's mean charges of an element differed by 0.01 e in the median, and by about 0.3 e at most, in perchlorates, where our DFT code's match a calculation with all the electrons."}, "notes": ["Sites are numbered by element in the order of the structure's list, and are given only where an element's atoms differ by 0.05 e or more.", "A Bader charge is not an oxidation state: in a salt it's usually smaller, and in an alloy it also counts how the atoms share the space.", "Our own script averages the atoms' charges, and gives any maximum of the density on a bond between two like atoms of a non-metal or metalloid to those atoms.", "The remaining notes are on the crystal's structure and ground state.", "In a crystal of molecules, the gap in r²SCAN+rVV10 was typically 35 to 45% narrower than by G₀W₀ in our tests."], "structure": {"cell": {"a": 5.06, "b": 15.347, "c": 13.751, "beta": 93.74}, "sites": [["C", "4e", 0.0167, 0.166, 0.2449], ["C", "4e", 0.0534, 0.5832, 0.2315], ["C", "4e", 0.0543, 0.6077, 0.5417], ["C", "4e", 0.114, 0.2272, 0.0648], ["C", "4e", 0.1671, 0.1374, 0.0221], ["C", "4e", 0.3093, 0.0732, 0.725], ["C", "4e", 0.347, 0.1225, 0.3913], ["H", "4e", 0.0419, 0.2272, 0.5083], ["H", "4e", 0.1255, 0.1092, 0.7324], ["H", "4e", 0.2071, 0.089, 0.0798], ["H", "4e", 0.2967, 0.253, 0.1], ["H", "4e", 0.3441, 0.1397, 0.9803], ["H", "4e", 0.3415, 0.0607, 0.6484], ["H", "4e", 0.4765, 0.1098, 0.7578], ["N", "4e", 0.2327, 0.5868, 0.593], ["S", "4e", 0.131, 0.0363, 0.3661], ["S", "4e", 0.1422, 0.7276, 0.348], ["S", "4e", 0.2798, 0.2105, 0.3163], ["S", "4e", 0.3107, 0.527, 0.2934], ["S", "4e", 0.4149, 0.6213, 0.0207]], "relaxed_in": "r²SCAN+rVV10", "starting_structure": "a measured one from the Crystallography Open Database"}, "values": {"mean_charges_e": {"C": -0.07, "H": 0.09, "N": -1.33, "S": 0.24}, "charges_of_unlike_sites_e": {"C1": -0.29, "C2": -0.34, "C3": 0.96, "C4": -0.08, "C5": 0.09, "C6": -0.17, "C7": -0.69, "H1": 0.08, "H2": 0.06, "H3": 0.11, "H4": 0.08, "H5": 0.11, "H6": 0.08, "H7": 0.1, "S1": 0.37, "S2": 0.14, "S3": 0.33, "S4": 0.24, "S5": 0.14}, "mean_basin_volumes_Å3": {"C": 10.0, "H": 6.1, "N": 23.6, "S": 25.7}}, "ground_state": {"method": "r²SCAN+rVV10", "program": "our DFT code", "energy_above_hull_meV_per_atom": 241, "magnetic_order": "none"}, "run_times": {"this_property": ["Our DFT code, r²SCAN+rVV10 single point with Bader charges (80 atoms, 40 k-points): 99 s on 16 vCPUs (Intel Xeon)."]}}